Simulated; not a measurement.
{"what": "The passage of one Fe atom through monolayer 1H-MoTe₂ with two Te vacancies, one in each face and as close as they can be.", "series": ["Metals through monolayer 1H-MoTe₂ with two Te vacancies, one in each face and as close as they can be (the metal changes)", "Fe through openings in monolayer 1H-MoTe₂ (the opening changes)", "Fe through sheets with two chalcogen vacancies, one in each face and as close as they can be (the sheet changes)"], "method": "Plane-wave PAW DFT in our DFT code, with a smooth cutoff about 510 eV, Gaussian smearing of 0.01 eV, a dipole correction and a search for lower electronic states at each minimum and top. Structures, and every value that names no other method, are from r²SCAN+rVV10 on Γ alone, at its own lattice constant. The values of HSE06+rVV10, rev-vdW-DF2, RPBE are single points at those structures, and not their own minima or saddles. HSE06's rVV10 has our DFT code's own fitted damping. RPBE has no dispersion. Each value under energies includes the change that r²SCAN+rVV10 gave on a Γ-centred 3×3 k-mesh. The periodic cell is neutral, with one guest, and the sheet free-standing, with no substrate, metal film or field. Energies are static, with no zero-point or thermal terms, and with collinear spin and no spin–orbit coupling.", "search": "The learned potential PET-MAD-S 1.6 proposed the structures: it dropped the atom on up to ten spots of each face (or of one, where they're alike) and put it at 16 random places in the sheet, all within 2.6 Å of the defect's middle. The minima and tops given here were then relaxed in r²SCAN+rVV10, with every atom free and the cell fixed, the tops by a climbing elastic band. The atom was also dropped into the widest channel, and straight over the potential's best landing, in r²SCAN+rVV10 itself. The path is the lowest over all those hops, which may be joined through copies by symmetry. Hops that looked far lower than the highest weren't climbed. No path was tried on which the atom stays behind in place of one of the sheet's, so a lower route may exist.", "lab_check": "The barriers are unchecked, as we found no measured one for a metal's passage through a known opening. Against related measurements, mostly on supported sheets or bulk crystals, r²SCAN+rVV10 missed two of our marks. Taking a top under the free atom's energy plus 0.3 eV as passable, it gave 4 of 5 reported outcomes (3 of them inferred with DFT's help), but not the only one that was blocked, Au at bilayer silica. For K on graphene it gave a binding 46% (0.46 eV) stronger, and a height just over 7% lower, than those on graphite, against marks of 25% and 7%. It met our marks on 6 bond lengths in graphene's holes (1.2% off on average; 4 are EXAFS fits of N-doped carbon powders) and on adatoms' sites and magnetism (5 of 6 right, but not Co's site).", "known_errors": "The search can miss a lower path or minimum. A second one, with other random starts and twice the effort, moved 5 of 58 random cases' barriers by over 0.1 eV: one down by 0.4 eV (53%), and four up by 8 to 14%. Another learned potential led DFT to a barrier over 0.1 eV lower in 2 of 27 (by 4 to 5%), and to such a deeper minimum in 1 of 28 (by 7% of its binding). Cells about twice as large moved 10 barriers by 0.05 eV on average (1.5% of their mean, but 45% of the smallest), and their binding energies by up to 7%, though the cases that depend most on the k-mesh weren't among them. In 4 cases VASP, on the same structures, differed by up to 0.02 eV in the barrier (at most 8%) and up to 0.13 eV in the binding energy (29% of that one).", "definitions": "A minimum counts if the guest has pulled none of the sheet's atoms from its place and lies within 3.4 Å of the defect's axis, or else only where no other was found. A landing is the lowest such one that an atom dropped from that side relaxed into, which can lie within the sheet, or at which the proposed paths stopped at over 2.3 Å from the middle on that side, if the way from there has the same top. A barrier is the path's top over that landing, so it leaves out the energy to get away again afterwards. The binding energy is the free atom's and the empty sheet's, less that of the deepest minimum that counts, which needn't lie on the path. A height is over the sheet's middle plane, as that lies about the atom. The solid metal is bcc Fe.", "empty_sheet": {"cell": "Mo21Te40", "unstrained_lattice_constant_A": 3.54, "faces_are_alike": true, "widest_straight_channel_radius_to_the_nuclei_A": 1.87, "cell_moment_muB": {"r²SCAN+rVV10": 0.0, "HSE06+rVV10": 0.0, "rev-vdW-DF2": 0.0, "RPBE": 0.0}, "highest_filled_and_lowest_empty_level_from_the_upper_vacuum_eV": {"r²SCAN+rVV10": [-5.1, -4.03], "HSE06+rVV10": [-5.35, -3.89]}, "about": "This is the lowest form that was found from starts near the plain cut. One whose atoms have hopped to other sites could be lower.", "largest_move_as_the_opening_relaxed_A": 0.45}, "free_atom_moment_muB": {"r²SCAN+rVV10": 4.0, "HSE06+rVV10": 4.0, "rev-vdW-DF2": 4.0, "RPBE": 4.0}, "outcome": "In r²SCAN+rVV10 the opening holds the atom 2.2 eV more tightly than the perfect sheet does, so getting away costs more than passing.", "energies": {"barrier_from_above_eV": {"r²SCAN+rVV10": 0.8, "HSE06+rVV10": 0.86, "rev-vdW-DF2": 0.7, "RPBE": 0.74}, "binding_energy_eV": {"r²SCAN+rVV10": 3.74, "HSE06+rVV10": 3.27, "rev-vdW-DF2": 3.74, "RPBE": 3.06}, "top_over_the_free_atom_eV": {"r²SCAN+rVV10": -2.94, "HSE06+rVV10": -2.41, "rev-vdW-DF2": -3.04, "RPBE": -2.31}, "deepest_minimum_over_the_solid_metal_eV": {"r²SCAN+rVV10": 1.15}, "top_over_the_solid_metal_eV": {"r²SCAN+rVV10": 1.94}, "deepest_minimum_over_an_adatom_on_the_perfect_sheet_eV": {"r²SCAN+rVV10": -2.2, "HSE06+rVV10": -2.15, "rev-vdW-DF2": -2.26, "RPBE": -2.07}, "top_over_an_adatom_on_the_perfect_sheet_eV": {"r²SCAN+rVV10": -1.4, "HSE06+rVV10": -1.28, "rev-vdW-DF2": -1.56, "RPBE": -1.33}}, "agreement": {"barrier_from_above": "The 4 functionals span 0.16 eV (20% of r²SCAN+rVV10's value), and agree on the sign.", "binding_energy": "The 4 functionals span 0.68 eV (18% of r²SCAN+rVV10's value), and agree on the sign.", "top_over_the_free_atom": "The 4 functionals span 0.73 eV (25% of r²SCAN+rVV10's value), and agree on the sign."}, "rates": {"about": "log₁₀ of the passages a second of an atom at the upper landing, by Arrhenius's law with an assumed, and not calculated, attempt frequency of 10¹³ per second. It leaves out getting away on the far side, and the atom's leaving by easier ways.", "at_100_C": {"r²SCAN+rVV10": 2.2, "HSE06+rVV10": 1.4, "rev-vdW-DF2": 3.5, "RPBE": 3.0, "spread_in_decades": 2.2}, "at_400_C": {"r²SCAN+rVV10": 7.0, "HSE06+rVV10": 6.6, "rev-vdW-DF2": 7.8, "RPBE": 7.5, "spread_in_decades": 1.2}}, "landing_from_above": {"height_A": 1.72, "nearest_neighbours_A": {"Mo": [2.45, 2.45, 2.54]}, "guest_hirshfeld_moment_muB": 3.0, "guest_bader_charge_e": 0.24, "sheet_bonds_opened": ["Mo–Mo from 2.76 to 3.32 Å"], "largest_move_of_a_sheet_atom_A": 0.28, "cell_moment_muB": {"r²SCAN+rVV10": 2.0, "HSE06+rVV10": 2.0, "rev-vdW-DF2": 2.0, "RPBE": 2.0}, "highest_filled_and_lowest_empty_level_from_the_upper_vacuum_eV": {"r²SCAN+rVV10": [-4.65, -4.05], "HSE06+rVV10": [-5.05, -3.93]}}, "top_of_the_path": {"height_A": -1.43, "nearest_neighbours_A": {"Mo": [2.43, 2.46, 2.93], "Te": [2.6, 2.83]}, "guest_hirshfeld_moment_muB": 2.87, "guest_bader_charge_e": 0.25, "sheet_bonds_opened": ["Mo–Te from 2.76 to 3.65 Å", "Mo–Mo from 2.76 to 3.58 Å"], "sheet_bonds_made": ["Mo–Te from 4.14 to 3.01 Å"], "largest_move_of_a_sheet_atom_A": 0.89, "cell_moment_muB": {"r²SCAN+rVV10": 2.0, "HSE06+rVV10": 2.0, "rev-vdW-DF2": 2.0, "RPBE": 2.0}, "highest_filled_and_lowest_empty_level_from_the_upper_vacuum_eV": {"r²SCAN+rVV10": [-5.04, -4.67], "HSE06+rVV10": [-5.28, -4.54]}, "energy_of_bending_the_sheet_alone_eV": 1.86}, "path": {"about": "From above to below, in r²SCAN+rVV10, without the finer mesh. Energies count from the landing from above, and the images' include the smearing's entropy.", "steps": [{"minimum_eV": 0.0, "height_A": 1.72, "nearest_neighbours_A": {"Mo": [2.45, 2.45, 2.54]}}, {"hop": "climbed", "top_eV": 0.75, "images_height_A": [1.72, 1.48, 0.73, 0.39, -0.06, -0.46, -0.57, -1.43, -1.72], "images_eV": [0.0, 0.75, 0.42, 0.49, 0.49, 0.35, 0.4, 0.75, 0.0], "images_cell_moment_muB": [2.0, 2.0, 2.0, 2.0, 0.0, 2.0, 2.0, 2.0, 2.0], "its_dips_relaxed": [{"minimum_eV": 0.37, "height_A": 0.81, "nearest_neighbours_A": {"Mo": [2.46, 2.6, 2.74], "Te": [2.6, 2.72, 2.76]}}, {"minimum_eV": 0.32, "height_A": -0.33, "nearest_neighbours_A": {"Mo": [2.42, 2.44, 2.68, 3.05], "Te": [2.64, 2.71, 2.76]}}]}, {"minimum_eV": 0.0, "height_A": -1.72, "nearest_neighbours_A": {"Mo": [2.45, 2.45, 2.54]}}], "crosses_this_far_from_the_axis_A": 1.8}, "structures": {"about": "Cartesian positions in Å, from r²SCAN+rVV10, of the guest and of 24 of the sheet's atoms about its way.", "cell": [[15.928, 3.065, 0.0], [-10.619, 12.261, 0.0], [0.0, 0.0, 18.0]], "empty": ["Mo -1.38 0.81 0.00", "Mo -3.51 4.02 0.00", "Te -1.70 2.90 1.77", "Te -1.70 2.90 -1.77", "Mo 3.48 -2.01 0.00", "Mo 1.39 0.79 0.00", "Te 3.36 0.02 1.77", "Te 3.36 0.02 -1.77", "Mo 0.00 4.02 0.00", "Te 1.70 2.88 1.77", "Te 1.70 2.88 -1.77", "Te 0.00 6.09 1.79", "Te 0.00 6.09 -1.79", "Mo 5.24 1.03 0.00", "Mo 3.51 4.01 0.00", "Mo -3.48 -2.01 0.00", "Te -1.66 -2.92 1.77", "Te -1.66 -2.92 -1.77", "Mo -5.23 1.04 0.00", "Te -3.35 0.03 1.77", "Te -3.35 0.03 -1.77", "Mo -0.01 -1.60 0.00", "Te 1.65 -2.91 1.77", "Te 1.65 -2.91 -1.77"], "landing_from_above": ["Fe 0.00 0.27 1.73", "Mo -1.66 0.80 0.00", "Mo -3.52 4.03 0.00", "Te -1.72 2.91 1.78", "Te -1.72 2.91 -1.77", "Mo 3.54 -2.01 0.00", "Mo 1.66 0.79 0.00", "Te 3.50 -0.01 1.80", "Te 3.49 -0.03 -1.85", "Mo 0.01 4.03 0.00", "Te 1.72 2.90 1.78", "Te 1.73 2.90 -1.76", "Te 0.01 6.10 1.79", "Te 0.01 6.10 -1.79", "Mo 5.28 1.01 -0.01", "Mo 3.52 4.03 0.00", "Mo -3.53 -2.01 0.00", "Te -1.70 -2.91 1.79", "Te -1.68 -2.89 -1.77", "Mo -5.28 1.02 -0.01", "Te -3.50 0.00 1.80", "Te -3.49 -0.02 -1.84", "Mo -0.01 -1.64 0.04", "Te 1.69 -2.91 1.79", "Te 1.68 -2.89 -1.76"], "top_of_the_path": ["Fe -0.20 0.94 -1.46", "Mo -1.71 0.01 0.21", "Mo -3.55 3.96 -0.04", "Te -1.70 2.59 1.56", "Te -1.75 2.99 -1.90", "Mo 3.61 -2.03 -0.02", "Mo 1.79 0.74 -0.04", "Te 3.55 -0.05 1.85", "Te 3.58 -0.03 -1.85", "Mo 0.04 4.00 -0.10", "Te 1.73 2.89 1.70", "Te 1.79 2.91 -1.87", "Te 0.02 6.02 1.74", "Te 0.05 6.12 -1.83", "Mo 5.29 1.03 0.01", "Mo 3.52 4.05 -0.03", "Mo -3.79 -1.99 0.07", "Te -1.63 -2.60 1.71", "Te -1.68 -2.67 -1.61", "Mo -5.39 1.09 0.04", "Te -3.79 -0.03 1.97", "Te -3.60 0.02 -1.71", "Mo 0.38 -1.56 -0.04", "Te 1.80 -2.90 1.82", "Te 1.80 -2.91 -1.87"]}, "run_times": ["relaxation with r²SCAN+rVV10 in our DFT code (3 atoms): 9 s on 8 vCPUs (AMD EPYC).", "starting structures, relaxed by the learned potential PET-MAD-S 1.6 (61 atoms): 36 s on 4 vCPUs (AMD EPYC).", "r²SCAN+rVV10 relaxations in our DFT code, with searches for lower electronic states, 23 runs (61 to 62 atoms): 117 to 2,899 s each on 16 vCPUs (AMD EPYC, AMD EPYC 9755, Intel Xeon).", "a search for resting places and paths, by the learned potential PET-MAD-S 1.6 (62 atoms): 110 s on 8 vCPUs (Intel Xeon).", "r²SCAN+rVV10 climbing elastic band in our DFT code, with a search for lower electronic states at its top (62 atoms): 4,197 s on 16 vCPUs (AMD EPYC).", "single points in our DFT code, with searches for lower electronic states, by r²SCAN+rVV10, rev-vdW-DF2, RPBE, 4 runs (1 to 62 atoms): 396 to 1,982 s each on 16 vCPUs (AMD EPYC, Intel Xeon).", "HSE06+rVV10 single point in our DFT code, started from r²SCAN+rVV10's, with searches for lower electronic states, 2 runs (62 atoms): 75 to 91 s each on one H100.", "single points in our DFT code, with searches for lower electronic states, by r²SCAN+rVV10 (61 atoms): 290 s on 16 vCPUs (AMD EPYC).", "HSE06+rVV10 single point in our DFT code, started from r²SCAN+rVV10's, with searches for lower electronic states (1 atoms): 28 s on one H200.", "HSE06+rVV10 single point in our DFT code, started from r²SCAN+rVV10's, with searches for lower electronic states (61 atoms): 1,788 s on 16 vCPUs (AMD EPYC).", "r²SCAN+rVV10 relaxation of the solid metal in our DFT code (1 atoms): 9 s on 8 vCPUs (AMD EPYC)."]}